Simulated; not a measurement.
{"formula": "Fe2IrGa", "space_group": "F-43m", "property": "Mössbauer parameters", "of": {"nucleus": "193Ir"}, "method": {"name": "r²SCAN", "program": "dft", "known_error": "In our tests its isomer shifts missed 7 measured ones by 0.12 mm/s on average, of a range of 2.5, but none was in an alloy."}, "notes": ["The parameters are for atoms at rest. They are calculated with harder PAW data than usual. Velocities are for the γ ray of 73 keV.", "The hyperfine field rests on the calculated magnetic order, leaves out its orbital and dipolar parts, which can be as large, and isn't given as a value. It has hardly been tested at this nucleus, and may be several times off.", "The isomer shift is against Ir metal, from the density at the nucleus by a straight line that is fitted to the measured shifts of 7 sites. So few sites make the known error itself unsure, and five of them are complex ions, which we calculated in salts of our own choice.", "The values leave out spin–orbit coupling.", "The remaining notes are on the crystal's structure and ground state.", "r²SCAN puts the magnetic metals Cr, Fe and Co too low in energy beside many of their compounds, so one that has been made can seem unstable, most of all where that element is among its competing phases.", "r²SCAN can give a metal moments that are too large, or that the real one lacks, and can choose the wrong order."], "structure": {"cell": {"a": 5.919}, "sites": [["Fe", "4a", 0, 0, 0], ["Fe", "4c", 0.25, 0.25, 0.25], ["Ir", "4b", 0.5, 0.5, 0.5], ["Ga", "4d", 0.75, 0.75, 0.75]], "relaxed_in": "r²SCAN", "starting_structure": "a calculated one from the Open Quantum Materials Database"}, "values": {"sites": {"Ir": {"isomer_shift_mm_per_s": 0.15, "quadrupole_splitting_mm_per_s": 0, "contact_hyperfine_field_T": null}}}, "ground_state": {"method": "r²SCAN", "program": "dft", "energy_above_hull_meV_per_atom": 22, "magnetic_order": "ferromagnetic"}, "notes_on_the_results": {"notes": ["At Ir the calculation gives a contact hyperfine field of −95.3 T, counted as positive along the crystal's net spin moment.", "By Löwdin's projections, Ir's d orbitals hold 8.16 electrons. These counts move charge from anions to cations, so they compare only between sites with like neighbours, and to about 0.03 electron."]}, "run_times": {"this_property": ["r²SCAN single point with electric field gradients (4 atoms, 27×27×27 k-mesh, spin-polarised, 800 eV cutoff): 77 s on 16 vCPUs (AMD EPYC).", "r²SCAN single point with electric field gradients (4 atoms, 20×20×20 k-mesh, spin-polarised, 800 eV cutoff): 2.3 min on 4 vCPUs (AMD EPYC).", "r²SCAN single point (4 atoms, 16×16×16 k-mesh, spin-polarised): 59 s on 4 vCPUs (AMD EPYC).", "Together these used 34 vCPU-minutes."]}}